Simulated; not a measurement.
{"property": "capture of carriers at a defect's level", "host": "germanium", "formula": "Ge", "space_group": "Fd-3m", "defect": "S on a site of Ge next to a vacancy of Ge", "symbol": "S_Ge–v_Ge", "level": "(0/-1)", "series": ["Capture at the levels of S_Ge–v_Ge in germanium", "Capture at the (0/-1) level of S_Ge in germanium, alone and with a neighbouring defect", "Capture at the (0/-1) level of v_Ge in germanium, alone and with a neighbouring defect"], "method": "Every value is calculated by DFT, and not measured, in our plane-wave PAW DFT code. Each is under its method's name: the screened hybrid HSE06; DD-r²SCAN, which is r²SCAN with a share of 1/ε∞ = 0.065 of unscreened exact exchange; the middle-range hybrid HISS; or plain r²SCAN, whose gap is too narrow. The cell has 216 sites, on the measured lattice (at 298 K, doi:10.1107/S0021889875010965), with a shifted 2×2×2 k-mesh and smooth cutoffs centred on 360 eV (HSE06 and HISS) and 390 eV (DD-r²SCAN and r²SCAN). The defect's runs and the band edges take large frozen cores for Ge. Each charge's start came from a search of many sites, shapes and spins in r²SCAN and HSE06, on an earlier build. HSE06 relaxed those starts. To find two states that a downhill path joins, one charge's structure is then given the other charge and relaxed. Each method relaxed both states at those spins, and followed each along the line through the minima, with closed shells kept unpolarised. Lower electronic states were searched for at both minima's structures, and not at the other points. The points take a looser SCF tolerance than the default, which moved a test's energy by under 0.2 meV. Where the carrier leaves its orbital on the defect, the difference of the two curves is extended as a straight line. Levels have Kumagai and Oba's correction (Phys. Rev. B 89, 195205), and count from that method's own band edges. Cross-sections follow Alkauskas, Yan and Van de Walle (Phys. Rev. B 90, 075202), on each method's anharmonic curves. All take HSE06's electron–phonon coupling with the bands within 26 meV of the edge, uncorrected for the cell's charge, and a point charge's Sommerfeld factor at HSE06's harmonic mean mass. That analysis is by our own code. There is no spin–orbit coupling, dispersion term, vibrational entropy or narrowing of the gap by vibrations.", "lab_check": {"result": "This kind missed most of the marks that were set before it was compared with measurements. Only its levels passed. The figures are HSE06's, mostly for Si, Ge and GaN, and no gate oxide or silicon nitride was checked.", "levels": "Passed in HSE06 and DD-r²SCAN, and missed in the other two. 55 of 57 were found, and missed by 0.13 eV on average (10% of the gap), and by up to 0.67. DD-r²SCAN's missed by 0.13, HISS's by 0.18 and r²SCAN's by 0.28. Differences within a host missed by 0.14 eV, which is 90% of their mean size, though those over 0.2 eV had the right sign in 93% of pairs. The only three in oxides (Ga₂O₃ and ZnO) were all about 0.4 eV too shallow (34 to 71% of their depth). HSE06's gaps of GaN and AlN are 8% too narrow, and the other hybrids' 5 to 16% too wide. Oxides' gaps may be further off.", "relaxation_energies": "Missed. 20 were too large by 0.17 eV on average (53% of the measured mean), as an offset and not a factor, and the other hybrids' were larger still. In GaN about 0.07 eV of that comes from how the measured ones are defined. Changes within a host were good to 28%, and those over 0.1 eV had the right sign in 96% of pairs. Ten phonon energies were 37% too low, largely as they leave out the ions beyond the cell.", "light": "Missed. All 16 energies were too low, by 0.45 eV on average (17%; DD-r²SCAN's missed by 12% and HISS's by 11%) and by up to 1.3 in ZnO, though changes over 0.2 eV within a host all had the right sign. Ten widths in GaN were within 11% on average, but their order was unreliable.", "cross_sections": "Missed badly. 30 of 44 got a value. The 16 that release under three times their relaxation energy were off by a median factor of 10, and by up to 10⁵. The other 14 were off by a median factor of about 6,000, and by up to 10¹⁰ or more, nearly all too low, as were all 7 at attractive centres.", "barriers": "Missed. The cross-sections' own had a value for only 11, which missed by 0.02 eV on average, or as much as their size. Of the 16 classical barriers on the curves, 8 were under 0.1 eV, and the rest were 0.12 to 2.3 eV. So a high barrier or a small cross-section here doesn't show that the real capture is slow."}, "known_error": "A random sample, of 69 levels of 25 defects, was repeated in HSE06 in a cell about twice as large, at one k-point. In gaps over 2 eV the levels moved by 0.3% of the gap on average, the relaxation energies by 1.5% of their mean and the barriers by 5% of theirs. In narrower gaps those were 1.3%, 7% and 27%, the last mostly in a few cases. Cross-sections typically moved under twofold, but at worst by over 10⁵ (in Ge). By the later, fuller set of those repeats, about one in nine distances between the minima, and one in seven Huang–Rhys factors, moved by 10% or more. Searching 26 crossings in all coordinates changed their barriers by about 20% of their mean, and lowered 5 by over 0.1 eV. In a small cell, VASP's HSE06 repeated 172 sums of the two relaxation energies to 0.3% of their mean in the wider gaps, and to 0.5% in the narrower. In one more it ended in another electronic state, and was 55% higher. A barrier that rests on an extended curve is rough. Searching 61 defects again, with three times the random moves, found a lower state at 7 of their 183 stable charges (4%).", "definitions": "Q is the mass-weighted distance along the straight line from the higher charge's minimum (x = 0) to the lower's (x = 1). A charge's relaxation energy is its energy at the other's structure above its own minimum. Its phonon energy is from the cell's curvature along Q about that minimum, and its Huang–Rhys factor counts the phonons in its relaxation. A barrier on the curves is the least classical energy at which the two states meet, with the carrier at its band's edge. Tunnelling or a crossing off the line can make a real activation energy far lower, and a repulsive centre's field adds to it. Marcus's is (released − λ)²/4λ, for the mean relaxation energy λ, where the two are within twofold. A capture is inverted if it releases more than the final charge's relaxation energy. Light's energies are vertical ones, between the level and that band's edge. They're given where they lie in the gap and both charges keep the carrier on the defect, and don't show that it glows. A width is at half height, for a Gaussian. It takes one vibration along the line for all those in the cell, and so is narrower than they would give wherever soft and stiff ones both take part. A cross-section is for direct capture by many phonons alone, into one final structure, and is the coefficient over √(3kT/m), with the density-of-states mass. It leaves out capture through excited or hydrogen-like states, other vibrations, Auger capture and light, so a real one can be far larger. The carrier is taken to be in its band, though many oxides trap holes by themselves. A host's atom between the sites, with an empty site beside it, has sometimes just swung aside by about 1 Å, with its bonds whole. A small v is a vacancy.", "notes_with_values_in_HSE06_unless_they_name_another_method": ["Some of these results are doubtful; see the notes after them."], "band_gap_eV": {"HSE06": 0.79, "DD-r²SCAN": 0.7, "HISS": 1.06, "r²SCAN": 0.45}, "level_above_valence_band_eV": {"HSE06": 0.27, "DD-r²SCAN": 0.22, "HISS": 0.41}, "distance_between_the_minima_u½Å": {"HSE06": 2.82, "DD-r²SCAN": 1.84, "HISS": 3.01}, "longest_move_of_an_atom_Å": {"HSE06": 0.13, "DD-r²SCAN": 0.08, "HISS": 0.14}, "states": [{"charge": 0, "net_spin_μB": 0, "structure_in_HSE06": "One S lies on a 4-fold site of Ge, with 3 Ge at 2.40 to 2.41 Å. A 4-fold site of Ge is empty, 2.59 Å from the S.", "relaxation_energy_eV": {"HSE06": 0.06, "DD-r²SCAN": 0.03, "HISS": 0.1}, "phonon_energy_meV": {"HSE06": 9, "DD-r²SCAN": 9, "HISS": 10}, "Huang_Rhys_factor": {"HSE06": 6.9, "DD-r²SCAN": 3.5, "HISS": 9.8}}, {"charge": -1, "net_spin_μB": 1, "structure_in_HSE06": "One S lies on a 4-fold site of Ge, with 3 Ge at 2.40 to 2.41 Å. A 4-fold site of Ge is empty, 2.58 Å from the S.", "relaxation_energy_eV": {"HSE06": 0.09, "DD-r²SCAN": 0.05, "HISS": 0.13}, "phonon_energy_meV": {"HSE06": 9, "DD-r²SCAN": 10, "HISS": 11}, "Huang_Rhys_factor": {"HSE06": 11.0, "DD-r²SCAN": 4.8, "HISS": 12.0}}], "electron_capture": {"reaction": "S_Ge–v_Ge(0) + e⁻ → S_Ge–v_Ge(-1)", "centre": "neutral", "energy_released_eV": {"HSE06": 0.52, "DD-r²SCAN": 0.48, "HISS": 0.66}, "barrier_rests_on_an_extended_curve_in": "HSE06, DD-r²SCAN and HISS", "barrier_on_the_curves_eV": {"HSE06": 0.4, "DD-r²SCAN": "0.5 to 0.9, by where the extension begins", "HISS": 0.56}, "Marcus's_barrier_eV": {"HSE06": 0.61, "DD-r²SCAN": 1.23, "HISS": 0.65}, "emitted_light_eV": {"HSE06": 0.42, "DD-r²SCAN": 0.43, "HISS": 0.53}, "its_width_at_0_K_eV": {"HSE06": 0.08, "DD-r²SCAN": 0.06, "HISS": 0.09}, "absorbed_light_that_frees_the_carrier_eV": {"HSE06": 0.58, "DD-r²SCAN": 0.51, "HISS": 0.76}, "doubts_on_the_cross_section": "In HSE06 the capture releases over three times its relaxation energy, where one vibration gives far too little, and other routes usually take over.", "direct_multiphonon_cross_section_at_300_K_cm²": {"HSE06": 1.5e-20, "HISS": 1.1e-22}, "its_range_among_the_hybrids_in_decades": 2.1, "in_HSE06": {"coupling_eV_per_u½Å": 0.0057, "coupling_taken_at": "S_Ge–v_Ge(-1)", "Sommerfeld_factor_at_300_K": 1.0, "coefficient_at_300_K_cm³_per_s": 3.7e-13, "cross_section_cm²": {"150 K": 2.3e-24, "450 K": 6.8e-19}, "its_activation_energy_near_300_K_eV": 0.28}}, "hole_capture": {"reaction": "S_Ge–v_Ge(-1) + h⁺ → S_Ge–v_Ge(0)", "centre": "attractive", "energy_released_eV": {"HSE06": 0.27, "DD-r²SCAN": 0.22, "HISS": 0.41}, "barrier_rests_on_an_extended_curve_in": "DD-r²SCAN", "barrier_on_the_curves_eV": {"HSE06": "not found, as the level stops moving", "DD-r²SCAN": "0.3 to 1.3, by where the extension begins", "HISS": "not found, as too few points count"}, "Marcus's_barrier_eV": {"HSE06": 0.12, "DD-r²SCAN": 0.21, "HISS": 0.19}, "emitted_light_eV": {"HSE06": 0.21, "DD-r²SCAN": 0.19, "HISS": 0.3}, "its_width_at_0_K_eV": {"HSE06": 0.04, "DD-r²SCAN": 0.04, "HISS": 0.06}, "absorbed_light_that_frees_the_carrier_eV": {"HSE06": 0.37, "DD-r²SCAN": 0.27, "HISS": 0.53}, "no_cross_section": "The curves give none."}, "agreement_between_methods": {"the_level_lies": {"in the gap's lower half": "HSE06, DD-r²SCAN and HISS"}, "the_electron's_capture_is": {"inverted": "HSE06, DD-r²SCAN and HISS"}, "the_hole's_capture_is": {"inverted": "HSE06, DD-r²SCAN and HISS"}, "range_of_λ_among_the_hybrids_as_percent_of_its_mean": 95}, "atoms_in_HSE06": {"orbital_that_takes_the_carrier": "By Löwdin's projections at x = 0.5 and one k-point, which can make like atoms differ, it has 20% on Ge1 (mostly p), 8% on Ge2 (mostly p) and 6% on Ge8 (mostly p), and 26% on the half of the atoms that is furthest from the defect.", "bonds_and_near_distances_that_change_most_Å_from_0_to_-1": ["Ge2–Ge1 2.975 → 3.097", "Ge2–Ge3 3.357 → 3.263", "Ge1–Ge3 3.352 → 3.262", "Ge1–Ge7 2.586 → 2.540", "Ge2–Ge8 2.586 → 2.540", "Ge7–Ge9 2.531 → 2.492", "Ge10–Ge8 2.531 → 2.492", "Ge9–Ge12 2.493 → 2.470", "Ge10–Ge11 2.493 → 2.470"], "shortest_distances_between_a_vacancy's_neighbours_Å": ["Ge–Ge 2.98 → 3.10 (4.00 in the perfect crystal)", "Ge–Ge 3.35 → 3.26 (4.00 in the perfect crystal)", "Ge–Ge 3.36 → 3.26 (4.00 in the perfect crystal)", "Ge–S 3.81 → 3.77 (4.00 in the perfect crystal)", "Ge–S 3.88 → 3.81 (4.00 in the perfect crystal)", "Ge–S 3.88 → 3.81 (4.00 in the perfect crystal)"], "columns": "atom | place at x = 0, in Å from the defect's middle | move to x = 1, in Å | moments at x = 0 and 1, in μB", "nearest_atoms": ["S1 | -0.75 0.74 0.75 | 0.01 0.00 -0.01 | 0.00 0.01", "Ge1 | -0.28 -2.12 -1.82 | -0.04 0.11 -0.04 | 0.00 0.16", "Ge2 | 1.82 -2.12 0.28 | 0.04 0.11 0.04 | 0.00 0.16", "Ge3 | 1.93 0.40 -1.94 | -0.02 -0.03 0.02 | 0.00 0.03", "Ge4 | -2.11 -0.69 2.11 | 0.01 -0.01 -0.01 | 0.00 0.00", "Ge5 | 0.69 2.13 2.09 | 0.01 -0.02 0.00 | 0.00 0.00", "Ge6 | -2.09 2.13 -0.69 | 0.00 -0.02 -0.01 | 0.00 0.00", "Ge7 | -1.85 -0.78 -3.39 | -0.06 -0.03 -0.07 | 0.00 0.06", "Ge8 | 3.38 -0.78 1.85 | 0.07 -0.03 0.06 | 0.00 0.06", "Ge9 | -3.38 -2.14 -4.88 | -0.04 0.00 -0.04 | 0.00 0.03", "Ge10 | 4.88 -2.14 3.38 | 0.04 0.00 0.04 | 0.00 0.03", "Ge11 | 6.34 -0.75 4.84 | 0.03 0.00 0.03 | 0.00 0.02", "Ge12 | -4.84 -0.75 -6.34 | -0.03 0.00 -0.03 | 0.00 0.02"]}, "curves_in_HSE06": {"columns": "x | Q in u½Å | the cell's energy in eV above its own minimum, of S_Ge–v_Ge(0) | of S_Ge–v_Ge(-1). Brackets mark a point that the curve leaves out, as one charge's electrons are changing their state there or before it, and a dash one that wasn't obtained.", "points": ["-4.94 | -13.91 | 2.616 | –", "-3.70 | -10.43 | 1.411 | (1.974)", "-2.51 | -7.09 | 0.619 | (1.157)", "-1.38 | -3.88 | 0.174 | 0.553", "0.00 | 0.00 | 0.000 | 0.094", "0.25 | 0.70 | 0.005 | 0.052", "0.50 | 1.41 | 0.018 | 0.023", "0.75 | 2.11 | 0.038 | 0.006", "1.00 | 2.82 | 0.063 | 0.000", "2.25 | 6.33 | 0.216 | 0.075", "4.57 | 12.87 | (1.052) | 0.859", "5.34 | 15.06 | – | 1.409", "6.59 | 18.56 | – | 2.596"]}, "host_crystal": {"primitive_cell_Å": ["0.0000 2.8289 -2.8289", "-2.8285 -2.8288 0.0000", "0.0000 2.8289 2.8289"], "supercell_matrix": [[3, 6, 3], [3, 0, 3], [3, 0, -3]], "nearest_image_Å": 17, "means_over_directions_in_HSE06": {"optical_permittivity": 15.36, "static_permittivity": 15.4}, "masses_of_one_band_and_valley_in_HSE06": {"electron": {"density_of_states": 0.21, "harmonic_mean": 0.12}, "hole": {"density_of_states": 0.39, "harmonic_mean": 0.077}}}, "notes_on_the_results": {"notes_with_values_in_HSE06_unless_they_name_another_method": ["In the search for starts S_Ge–v_Ge(0) had another spin within 0.1 eV, so its spin is undecided.", "In HSE06 the level stops moving along the line before it reaches the valence band. An excited state, which an extended curve may follow, or other motions could still take it there, so this doesn't show that holes are captured slowly.", "In HSE06 and DD-r²SCAN part of the carrier's orbital lies far from the defect's middle, so its values may depend on the cell's size.", "In r²SCAN a carrier spread over the cell on relaxing, so there are no values."]}, "run_times": ["HSE06 relaxation and search for lower electronic states in our DFT code, 3 runs (215 atoms): 35 to 46 s each on one H100.", "HSE06 in our DFT code: both charges' relaxations, the points of both curves, and the searches for lower electronic states (215 atoms): 345 s on one H100.", "HSE06 relaxation of the perfect supercell, and band edges in the primitive cell, in our DFT code (216 atoms): 15 s on one H100.", "HSE06 electron–phonon couplings with the band edges in our DFT code (215 atoms): 246 s on one H100.", "DD-r²SCAN in our DFT code: both charges' relaxations, the points of both curves, and the searches for lower electronic states (215 atoms): 533 s on one H100.", "DD-r²SCAN relaxation of the perfect supercell, and band edges in the primitive cell, in our DFT code (216 atoms): 21 s on one H200.", "HISS in our DFT code: both charges' relaxations, the points of both curves, and the searches for lower electronic states (215 atoms): 502 s on one H100.", "HISS relaxation of the perfect supercell, and band edges in the primitive cell, in our DFT code (216 atoms): 36 s on one H200.", "r²SCAN in our DFT code: both charges' relaxations, the points of both curves, and the searches for lower electronic states (215 atoms): 4,349 s on 32 vCPUs (AMD EPYC 9755).", "r²SCAN relaxation of the perfect supercell, and band edges in the primitive cell, in our DFT code (216 atoms): 46 s on 32 vCPUs (AMD EPYC)."]}